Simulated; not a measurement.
{"formula": "CuFe3(PO4)4", "space_group": "Pm", "property": "magnetic ground state among collinear orders", "method": {"name": "r²SCAN+U (U = 3 eV on Cu and 2.5 eV on Fe)", "program": "dft", "known_error": "On oxides and halides with a U in our tests, it told rightly whether a magnet has a net moment or is an antiferromagnet in 158 of 184, missed measured ordered moments by 0.3 μB on average, and gave an order to 10 of 11 that really have none. Its competing phases and elements may have used any of our builds. Put on one zero, their energies agreed within 0.13 meV per atom in nine of ten, but about one magnetic run in fifty ended in another state."}, "notes": ["The moments are spins alone, and a site's is that within a sphere whose radius is about 0.4 of its atom's shortest bond.", "A label such as Fe1 counts that element's sites, in the structure's order.", "In our tests on ten oxides and oxychlorides of divalent Cu, the gap in r²SCAN with a U missed measured ones by 0.4 eV on average, and was from 1.0 too narrow to 0.4 too wide.", "Where Cu is beyond divalent, the gap and the moments can be false: r²SCAN with a U gave both to LaCuO₃, whose films are paramagnetic metals (Wang et al., arXiv:2504.07369, 2025)."], "caution": "Some of these results are doubtful; see the notes after them.", "structure": {"cell": {"a": 4.774, "b": 5.787, "c": 9.791, "beta": 90.43}, "sites": [["Cu", "1a", 0.0103, 0, 0.0004], ["Fe", "1a", 0.4129, 0, 0.4967], ["Fe", "1b", 0.506, 0.5, 0.953], ["Fe", "1b", 0.9097, 0.5, 0.4491], ["P", "1a", 0.551, 0, 0.8204], ["P", "1a", 0.8571, 0, 0.3131], ["P", "1b", 0.0646, 0.5, 0.1316], ["P", "1b", 0.3607, 0.5, 0.6307], ["O", "1a", 0.1696, 0, 0.3397], ["O", "1a", 0.237, 0, 0.8404], ["O", "1a", 0.6164, 0, 0.6691], ["O", "1a", 0.7878, 0, 0.1624], ["O", "1b", 0.1265, 0.5, 0.2835], ["O", "1b", 0.3007, 0.5, 0.7828], ["O", "1b", 0.6729, 0.5, 0.6066], ["O", "1b", 0.7514, 0.5, 0.1077], ["O", "2c", 0.2151, 0.2951, 0.0576], ["O", "2c", 0.2115, 0.2943, 0.5561], ["O", "2c", 0.7021, 0.2055, 0.8954], ["O", "2c", 0.7106, 0.2055, 0.3902]], "relaxed_in": "r²SCAN+U (U = 3 eV on Cu and 2.5 eV on Fe)", "starting_structure": "a calculated one from the Materials Project"}, "values": {"magnetic_order": "ferrimagnetic", "kind_of_order_is_decided_in_this_method": true, "net_moment_μB_per_formula_unit": 3.0, "magnetisation_T": 0.13, "site_moments_μB": {"Cu": -0.95, "Fe1": -3.97, "Fe2": 3.9, "Fe3": 3.96, "O1": -0.1, "O2": -0.11, "O3": -0.1, "O4": -0.07, "O5": 0.07, "O6": 0.06, "O7": 0.09, "O8": 0.08, "O11": -0.08}, "list_of_orders": [{"order": "the ground state's order (spins opposed in all of the Cu–Fe2 pairs at 3.76 Å, all of the Fe1–Fe3 pairs at 3.78 Å, none of the Fe2–Fe3 pairs at 5.18 Å and none of the Cu–Fe1 pairs at 5.32 Å)", "energy_meV_per_magnetic_atom": -81}, {"order": "spins opposed in all of the Cu–Fe2 pairs at 3.76 Å, all of the Fe1–Fe3 pairs at 3.78 Å, none of the Fe2–Fe3 pairs at 5.18 Å and all of the Cu–Fe1 pairs at 5.32 Å", "energy_meV_per_magnetic_atom": -79}, {"order": "spins opposed in all of the Cu–Fe2 pairs at 3.76 Å, all of the Fe1–Fe3 pairs at 3.78 Å, all of the Fe2–Fe3 pairs at 5.18 Å and none of the Cu–Fe1 pairs at 5.32 Å", "energy_meV_per_magnetic_atom": -75}, {"order": "Cu opposed to Fe (spins opposed in all of the Cu–Fe2 pairs at 3.76 Å, none of the Fe1–Fe3 pairs at 3.78 Å, none of the Fe2–Fe3 pairs at 5.18 Å and all of the Cu–Fe1 pairs at 5.32 Å)", "energy_meV_per_magnetic_atom": -54}, {"order": "parallel spins", "energy_meV_per_magnetic_atom": 0}]}, "ground_state": {"method": "r²SCAN+U", "program": "dft", "energy_above_hull_meV_per_atom": 47}, "notes_on_the_results": {"notes": ["By their coarse meshes of k-points, the list's energies can be several meV off.", "Spins are opposed in all of the Cu–Fe2 pairs at 3.77 Å and in all of the Fe1–Fe3 pairs at 3.78 Å.", "This is the lowest state found from 49 collinear starts. The list's distances and energies, per Cu or Fe atom, are from rougher runs with fewer k-points, on the structure relaxed from parallel spins. With the two compared states relaxed and with the full k-points, this state lies 87 meV per Cu or Fe atom below parallel spins. The list leaves out further states, from −73 up.", "The electrons with a U may settle in several states, and this is the lowest that a search found in this cell."]}}